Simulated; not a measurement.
{"material": "amorphous Al₀.₆Si₀.₄O₁.₇ on GaAs", "family": "amorphous insulators on silicon, germanium and other cubic channels", "design": {"channel": "GaAs", "host": "Al", "guest": "Si", "share": 0.4, "nitrogen": 0}, "what": "one cell of amorphous Al₀.₆Si₀.₄O₁.₇", "formula": "Al26O73Si17", "method": "Quenched from the melt with the learned potential PET-MAD, which also gave the vibrations, and relaxed with its cell in r²SCAN (our DFT code). The gap with vibrations is from one snapshot, so its difference from the gap at rest is noisy. A gap is at Γ. It passes over one filled level for every 20 anions, and up to as many empty ones that are spread over fewer than ten atoms. The optical permittivity is from r²SCAN in VASP.", "check_against_measurements": {"summary": "This method failed its check, against internal photoemission from one group on 12 channels and photoemission from seven groups on silicon. Between channels, a change in the insulator's conduction edge over the channel's valence edge was 0.68 eV off (root mean square), where 0.5 was allowed and predicting no change gives 0.70. A change of insulator was 0.69 eV off for electrons, against 0.64, and 0.87 for holes, against 0.92. Without silica, both were about twice as far off as predicting no change. Against internal photoemission, the conduction edges of insulators other than silica lay 0.5 eV too low on silicon, on average, and 0.5 eV too high on germanium. Barriers for holes were 0.7 eV too high on average, and Al₂O₃'s and HfO₂'s on silicon 0.9 to 2.3 eV too high. Nine of the alloy channels weren't compared, SiGe among them. The channel's gap, which the barrier for electrons subtracts, is unchecked, as are the density, the permittivity and the bonds.", "properties": {}}, "caveats": ["By our own rule, a cell is partly crystallised if its cations' strongest Bragg peak is over half a perfect crystal's. Glassy ones have 0.15 to 0.4 of it, and some lie between.", "The hybrid's gaps of these glasses can miss those of real films by about 2 eV either way. Silica's is 9.9 eV against a measured 8.9 (Afanas'ev and Stesmans, 2000)."], "quench_ps": 13.8, "partly_crystallised": false, "density_g_cm3": 2.478, "optical_permittivity_zz": 2.345, "gap_ev": {"r2scan": 5.022, "hse06": 6.112, "dielectric_dependent_pbe0": 8.668, "dielectric_dependent_pbe0_with_vibrations": 8.365}, "cations": {"Al": {"anions_around": 4.192, "median_bond_angstrom": 1.789}, "Si": {"anions_around": 4.0, "median_bond_angstrom": 1.618}}, "largest_force_left_ev_angstrom": 0.043, "structure_from_learned_potential": {"lattice_angstrom": [[11.64, 0.0, 0.0], [0.0, 11.64, 0.0], [0.0, 0.0, 11.64]], "sites_fractional": [["O", 0.2405, 0.813, 0.4198], ["O", 0.2096, 0.2966, 0.8443], ["O", 0.5197, 0.3534, 0.0443], ["O", 0.856, 0.1144, 0.0367], ["O", 0.6528, 0.9927, 0.0036], ["O", 0.8634, 0.0256, 0.2546], ["O", 0.9259, 0.8368, 0.4039], ["Si", 0.0253, 0.5041, 0.2946], ["O", 0.6821, 0.1396, 0.1733], ["O", 0.5658, 0.567, 0.4832], ["O", 0.6725, 0.7188, 0.9016], ["O", 0.0557, 0.8838, 0.2037], ["O", 0.6911, 0.3611, 0.8346], ["O", 0.2688, 0.4515, 0.6522], ["Al", 0.0509, 0.2963, 0.5635], ["O", 0.2354, 0.3743, 0.0957], ["Si", 0.1599, 0.5241, 0.607], ["Al", 0.1965, 0.413, 0.9619], ["O", 0.1494, 0.4565, 0.3145], ["O", 0.3179, 0.027, 0.5216], ["O", 0.9914, 0.243, 0.4242], ["Si", 0.2714, 0.1301, 0.5954], ["Si", 0.4993, 0.2532, 0.668], ["Al", 0.4017, 0.5989, 0.9344], ["Si", 0.3667, 0.9676, 0.1531], ["O", 0.7798, 0.6148, 0.1688], ["Al", 0.2429, 0.365, 0.2423], ["O", 0.0789, 0.4955, 0.9221], ["O", 0.4248, 0.8296, 0.1747], ["Al", 0.902, 0.6976, 0.4407], ["Al", 0.9553, 0.6181, 0.7159], ["Al", 0.3178, 0.3855, 0.7731], ["O", 0.8841, 0.2479, 0.2178], ["O", 0.7568, 0.4462, 0.5845], ["Si", 0.1161, 0.1694, 0.3828], ["O", 0.3139, 0.4843, 0.8901], ["Al", 0.3258, 0.9343, 0.4078], ["O", 0.0794, 0.0399, 0.3774], ["O", 0.5725, 0.1475, 0.7157], ["O", 0.5817, 0.4988, 0.26], ["Si", 0.7063, 0.1067, 0.6848], ["O", 0.9595, 0.3132, 0.9527], ["Al", 0.7823, 0.0207, 0.9373], ["O", 0.7577, 0.2858, 0.398], ["O", 0.0079, 0.6421, 0.3303], ["Al", 0.9755, 0.7906, 0.956], ["O", 0.47, 0.8669, 0.3964], ["O", 0.9902, 0.5048, 0.1595], ["O", 0.5315, 0.8803, 0.6922], ["Si", 0.5331, 0.8406, 0.2737], ["Al", 0.3349, 0.697, 0.1316], ["Al", 0.4799, 0.4456, 0.1516], ["Al", 0.7894, 0.7873, 0.8429], ["O", 0.673, 0.5841, 0.719], ["O", 0.0642, 0.4403, 0.5518], ["O", 0.2026, 0.6054, 0.5023], ["O", 0.7697, 0.069, 0.8005], ["Si", 0.5967, 0.6344, 0.8258], ["O", 0.1031, 0.8661, 0.9666], ["O", 0.4207, 0.5779, 0.0948], ["Al", 0.7153, 0.5977, 0.5516], ["Al", 0.2511, 0.8473, 0.9239], ["O", 0.7739, 0.6197, 0.4062], ["O", 0.368, 0.2238, 0.6289], ["O", 0.6451, 0.7622, 0.5411], ["O", 0.8558, 0.8851, 0.9416], ["Al", 0.7563, 0.446, 0.7363], ["Al", 0.4748, 0.507, 0.3719], ["O", 0.3911, 0.7327, 0.5714], ["O", 0.8774, 0.65, 0.5883], ["O", 0.1962, 0.2308, 0.2941], ["O", 0.8593, 0.5207, 0.9823], ["O", 0.6168, 0.9347, 0.2239], ["Si", 0.2949, 0.6979, 0.4686], ["O", 0.2716, 0.9484, 0.0531], ["Al", 0.5182, 0.7172, 0.4673], ["O", 0.467, 0.0533, 0.1144], ["Si", 0.6556, 0.8727, 0.6326], ["O", 0.3183, 0.7241, 0.9814], ["O", 0.9194, 0.4348, 0.352], ["Si", 0.8219, 0.1284, 0.1765], ["O", 0.5929, 0.7223, 0.3052], ["O", 0.3115, 0.9978, 0.2728], ["O", 0.5584, 0.3172, 0.5618], ["Si", 0.1239, 0.1911, 0.7877], ["O", 0.2049, 0.6936, 0.193], ["Si", 0.8919, 0.5833, 0.0999], ["O", 0.3917, 0.6401, 0.3804], ["O", 0.9022, 0.4783, 0.7769], ["Al", 0.1169, 0.9675, 0.0904], ["O", 0.4639, 0.6813, 0.8012], ["Al", 0.5635, 0.3787, 0.9057], ["O", 0.6904, 0.0015, 0.5906], ["O", 0.3887, 0.4128, 0.2796], ["O", 0.0725, 0.1048, 0.1071], ["O", 0.1008, 0.6079, 0.6989], ["O", 0.2065, 0.1045, 0.7141], ["Al", 0.6893, 0.6046, 0.2832], ["Al", 0.9727, 0.9487, 0.3213], ["Si", 0.881, 0.3027, 0.3459], ["Al", 0.7063, 0.3128, 0.534], ["O", 0.7698, 0.213, 0.624], ["Al", 0.9958, 0.1763, 0.0013], ["O", 0.0358, 0.2526, 0.7013], ["O", 0.464, 0.3369, 0.7822], ["Si", 0.9523, 0.4432, 0.9102], ["O", 0.7604, 0.8341, 0.7111], ["O", 0.2978, 0.8591, 0.7873], ["O", 0.5453, 0.5319, 0.9072], ["Si", 0.6058, 0.0342, 0.1238], ["Al", 0.0666, 0.7331, 0.2133], ["O", 0.9691, 0.7052, 0.0841], ["O", 0.1718, 0.2011, 0.5152], ["Al", 0.4105, 0.7996, 0.714], ["O", 0.0626, 0.1162, 0.8825], ["O", 0.9256, 0.7117, 0.8351]]}, "structure_after_r2scan": {"lattice_angstrom": [[11.609, 0.027, -0.128], [0.027, 11.73, -0.095], [-0.128, -0.095, 11.549]], "sites_fractional": [["O", 0.2401, 0.8151, 0.4212], ["O", 0.2125, 0.2969, 0.8425], ["O", 0.5223, 0.3554, 0.0432], ["O", 0.8533, 0.1143, 0.0342], ["O", 0.6523, 0.9872, 0.0054], ["O", 0.8653, 0.0261, 0.252], ["O", 0.9283, 0.8355, 0.3998], ["Si", 0.0244, 0.5034, 0.2954], ["O", 0.681, 0.1373, 0.1747], ["O", 0.5659, 0.5685, 0.485], ["O", 0.6731, 0.7222, 0.9023], ["O", 0.057, 0.8832, 0.2039], ["O", 0.6937, 0.3645, 0.8335], ["O", 0.2708, 0.453, 0.6505], ["Al", 0.0542, 0.3004, 0.5611], ["O", 0.2409, 0.3724, 0.0955], ["Si", 0.1615, 0.5269, 0.6074], ["Al", 0.2007, 0.4119, 0.9611], ["O", 0.1491, 0.4548, 0.3149], ["O", 0.3221, 0.0307, 0.5219], ["O", 0.9925, 0.2451, 0.4214], ["Si", 0.2725, 0.1332, 0.5947], ["Si", 0.5, 0.2567, 0.6678], ["Al", 0.4017, 0.5987, 0.9345], ["Si", 0.3666, 0.9664, 0.1536], ["O", 0.777, 0.6149, 0.1657], ["Al", 0.2432, 0.3637, 0.2432], ["O", 0.0796, 0.4915, 0.9252], ["O", 0.4235, 0.8293, 0.1745], ["Al", 0.9016, 0.6989, 0.4412], ["Al", 0.9572, 0.6153, 0.7176], ["Al", 0.3194, 0.3839, 0.7709], ["O", 0.8826, 0.248, 0.2154], ["O", 0.7552, 0.4456, 0.5838], ["Si", 0.1159, 0.1707, 0.3799], ["O", 0.315, 0.4834, 0.8894], ["Al", 0.3261, 0.9345, 0.4089], ["O", 0.0806, 0.0417, 0.3769], ["O", 0.5702, 0.1491, 0.7147], ["O", 0.5806, 0.4992, 0.2604], ["Si", 0.7028, 0.1059, 0.6838], ["O", 0.956, 0.3121, 0.953], ["Al", 0.7793, 0.0163, 0.9373], ["O", 0.7585, 0.2865, 0.3972], ["O", 0.0083, 0.6407, 0.3326], ["Al", 0.9744, 0.7883, 0.9597], ["O", 0.4703, 0.8661, 0.3983], ["O", 0.9876, 0.5033, 0.1592], ["O", 0.5354, 0.8767, 0.7], ["Si", 0.5331, 0.8401, 0.2752], ["Al", 0.3324, 0.6954, 0.1325], ["Al", 0.4768, 0.4444, 0.1516], ["Al", 0.7902, 0.785, 0.8418], ["O", 0.6742, 0.5858, 0.7207], ["O", 0.0649, 0.4434, 0.55], ["O", 0.2024, 0.6099, 0.5051], ["O", 0.7659, 0.0676, 0.8012], ["Si", 0.5966, 0.6353, 0.8276], ["O", 0.1018, 0.8629, 0.9667], ["O", 0.4186, 0.5769, 0.096], ["Al", 0.7164, 0.5972, 0.5499], ["Al", 0.2492, 0.845, 0.9239], ["O", 0.7734, 0.6213, 0.4047], ["O", 0.3656, 0.2302, 0.6317], ["O", 0.6455, 0.7625, 0.5414], ["O", 0.8561, 0.8836, 0.943], ["Al", 0.7561, 0.449, 0.7364], ["Al", 0.4751, 0.5083, 0.3723], ["O", 0.3928, 0.7351, 0.5725], ["O", 0.8786, 0.6496, 0.5886], ["O", 0.1952, 0.2307, 0.2918], ["O", 0.8584, 0.52, 0.9793], ["O", 0.6172, 0.9327, 0.2271], ["Si", 0.2943, 0.7, 0.4693], ["O", 0.2702, 0.9472, 0.0522], ["Al", 0.5175, 0.7174, 0.4675], ["O", 0.4666, 0.0502, 0.1157], ["Si", 0.6558, 0.872, 0.6345], ["O", 0.3159, 0.722, 0.9813], ["O", 0.9183, 0.4355, 0.3508], ["Si", 0.8215, 0.128, 0.1746], ["O", 0.5901, 0.7208, 0.3044], ["O", 0.3115, 0.9971, 0.2736], ["O", 0.5575, 0.3161, 0.5599], ["Si", 0.1248, 0.1928, 0.7853], ["O", 0.2035, 0.693, 0.1943], ["Si", 0.89, 0.5832, 0.0992], ["O", 0.3901, 0.6407, 0.3807], ["O", 0.9043, 0.4771, 0.775], ["Al", 0.1164, 0.9658, 0.0911], ["O", 0.4627, 0.6803, 0.8025], ["Al", 0.568, 0.3825, 0.9065], ["O", 0.6837, 0.9997, 0.5898], ["O", 0.3891, 0.4123, 0.2815], ["O", 0.0705, 0.102, 0.104], ["O", 0.1034, 0.6083, 0.7027], ["O", 0.2074, 0.106, 0.7117], ["Al", 0.6876, 0.6051, 0.2797], ["Al", 0.9738, 0.9486, 0.3205], ["Si", 0.8803, 0.3045, 0.344], ["Al", 0.7059, 0.3111, 0.5334], ["O", 0.7665, 0.2092, 0.6227], ["Al", 0.993, 0.1748, 0.9981], ["O", 0.0371, 0.2556, 0.6977], ["O", 0.4679, 0.3415, 0.7819], ["Si", 0.9524, 0.4407, 0.9103], ["O", 0.7654, 0.8371, 0.7107], ["O", 0.2982, 0.8586, 0.7887], ["O", 0.5482, 0.5348, 0.9098], ["Si", 0.6059, 0.03, 0.1261], ["Al", 0.0661, 0.7336, 0.2181], ["O", 0.967, 0.7039, 0.0872], ["O", 0.1739, 0.2044, 0.5133], ["Al", 0.4119, 0.7999, 0.7174], ["O", 0.0626, 0.1197, 0.8782], ["O", 0.925, 0.708, 0.8374]]}, "run_times": ["r²SCAN and HSE06 on the channel's crystal in our DFT code (8 atoms): 46 s on 16 vCPUs (Intel Xeon).", "melt, quench and vibrations of the glass with PET-MAD, 6 runs (116 atoms): 2,317 to 2,415 s each on 4 vCPUs (AMD EPYC).", "r²SCAN relaxation of the glass in our DFT code, 6 runs (116 atoms): 118 to 211 s each on 16 vCPUs (AMD EPYC, Intel Xeon).", "levels of the glass in our DFT code, once with HSE06 and twice with dielectric-dependent PBE0, 6 runs (116 atoms): 167 to 314 s each on 16 vCPUs (AMD EPYC, Intel Xeon).", "melt and quench of the insulator on the channel with PET-MAD, 10 runs (254 atoms): 567 to 1,715 s each on 16 vCPUs (AMD EPYC, Intel Xeon).", "r²SCAN relaxation of the stack in our DFT code, 10 runs (254 atoms): 261 to 694 s each on 16 vCPUs (Intel Xeon)."]}